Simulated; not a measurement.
{"formula": "ScHf2NbCo8", "space_group": "R3m", "property": "electric field gradients and quadrupole couplings", "method": {"name": "r²SCAN", "program": "dft", "known_error": "In our tests on 74 crystals, none a known magnet or with a U, 83 quadrupole couplings lay typically 10% from the measured ones, but small ones can be far off, and in four salts with nearly degenerate d orbitals Fe's Mössbauer splittings were mostly 1.6 to 3 times too large."}, "notes": ["The gradients are for atoms at rest. Vzz is the tensor's principal value of largest size. A coupling is the size of eQVzz/h, for the isotope's tabulated quadrupole moment Q (Stone, IAEA, INDC(NDS)-0833, 2021). A site's number counts its element's sites in the structure's order.", "Spin–orbit coupling is left out, which can move the gradients at and beside Hf. In our tests it moved some heavy elements' by next to nothing, and Bi's in Bi₂Se₃ by over half.", "The gradients are those of the magnetic state, whose order, uneven filling of the orbitals or slight distortion can give a site a gradient or an asymmetry that the structure's symmetry forbids. Where it makes a site's atoms differ, the largest is given. An NQR line leaves out the hyperfine field of that order, which would split it.", "The remaining notes are on the crystal's structure and ground state.", "r²SCAN puts the magnetic metals Cr, Fe and Co too low in energy beside many of their compounds, so one that has been made can seem unstable, most of all where that element is among its competing phases.", "r²SCAN can give a metal moments that are too large, or that the real one lacks, and can choose the wrong order."], "values": {"sites": {"Sc": {"Vzz_1e21_V_per_m2": -0.17, "asymmetry": 0.01, "isotope": "45Sc", "quadrupole_coupling_size_MHz": 0.914, "highest_NQR_line_MHz": 0.196}, "Hf1": {"Vzz_1e21_V_per_m2": -2.42, "asymmetry": 0.0, "isotope": "177Hf", "quadrupole_coupling_size_MHz": 197, "highest_NQR_line_MHz": 42.2}, "Hf2": {"Vzz_1e21_V_per_m2": 2.67, "asymmetry": 0.02, "isotope": "177Hf", "quadrupole_coupling_size_MHz": 217, "highest_NQR_line_MHz": 46.5}, "Nb": {"Vzz_1e21_V_per_m2": 1.53, "asymmetry": 0.01, "Vzz_axis": "along c (towards a neighbouring Sc)", "isotope": "93Nb", "quadrupole_coupling_size_MHz": 11.8, "highest_NQR_line_MHz": 1.97}, "Co1": {"Vzz_1e21_V_per_m2": -3.98, "asymmetry": 0.0, "isotope": "59Co", "quadrupole_coupling_size_MHz": 40.4, "highest_NQR_line_MHz": 8.66}, "Co2": {"Vzz_1e21_V_per_m2": -4.58, "asymmetry": 0.0, "isotope": "59Co", "quadrupole_coupling_size_MHz": 46.5, "highest_NQR_line_MHz": 9.96}, "Co3": {"Vzz_1e21_V_per_m2": -4.38, "asymmetry": 0.08, "isotope": "59Co", "quadrupole_coupling_size_MHz": 44.5, "highest_NQR_line_MHz": 9.54}, "Co4": {"Vzz_1e21_V_per_m2": -4.5, "asymmetry": 0.15, "isotope": "59Co", "quadrupole_coupling_size_MHz": 45.7, "highest_NQR_line_MHz": 9.77}}}, "structure": {"cell": {"a": 4.849, "c": 23.739}, "sites": [["Sc", "3a", 0, 0, 0], ["Hf", "3a", 0, 0, 0.375], ["Hf", "3a", 0, 0, 0.5018], ["Nb", "3a", 0, 0, 0.876], ["Co", "3a", 0, 0, 0.1885], ["Co", "3a", 0, 0, 0.6885], ["Co", "9b", 0.1663, 0.8337, 0.7726], ["Co", "9b", 0.1674, 0.8326, 0.2709]], "relaxed_in": "r²SCAN", "starting_structure": "a calculated one, made by putting other elements into a structure from the Materials Project or the Crystallography Open Database and relaxing it with the learned potential PET-OMat"}, "ground_state": {"method": "r²SCAN", "program": "dft", "energy_above_hull_meV_per_atom": 43, "magnetic_order": "ferromagnetic"}, "notes_on_the_results": {"notes": ["By Löwdin's projections, Nb's d orbitals hold 4.46 electrons, and dxy + dx²−y² − (dxz + dyz)/2 − dz² is +0.05, with z along the axis of Vzz. These counts move charge from anions to cations, so they compare only between sites with like neighbours, and to about 0.03 electron. A positive imbalance makes Vzz more positive, but uneven p orbitals, which aren't counted, often outweigh it.", "At Sc, Hf1, Hf2, Co1, Co2, Co3 and Co4, a coarser mesh of k-points may change the gradient by up to a quarter, or by 0.04 × 10²¹ V/m² where it is small."]}, "run_times": {"this_property": ["r²SCAN single point with electric field gradients, 2 runs (12 atoms, spin-polarised): 3.0 min (500 k-points) and 9.2 min (1,183 k-points) on 16 vCPUs (Intel Xeon).", "r²SCAN single point (12 atoms, 500 k-points, spin-polarised): 4.4 min on 16 vCPUs (Intel Xeon).", "Together these used 4.4 vCPU-hours."]}}